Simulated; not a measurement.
{"formula": "La2Rh4AuSb3", "space_group": "P-4m2", "property": "relaxed structure and formation energy", "method": {"name": "r²SCAN", "program": "dft", "known_error": "On compounds other than oxides and halides in our tests, it missed measured formation enthalpies by 0.06 eV per atom and volumes by 1.6% on average. Its competing phases and elements may have used any of our builds. Put on one zero, their energies agreed within 0.13 meV per atom in nine of ten, but about one magnetic run in fifty ended in another state."}, "notes": ["A learned potential took the relaxation's first steps, and DFT finished it. No distortion of lower symmetry was looked for, except any that an order of spins or orbitals brings, so the crystal may be unstable against one.", "The values with spin–orbit coupling rest on a further run, with no atom moved. All the others leave it out.", "The hull is built from a list of measured and predicted phases of these elements, in the same method. Most of those were relaxed by a learned potential and then loosely by DFT, which in a few left the potential's cell as it was.", "In our tests the cohesive energies of 22 transition metals missed by 0.4 eV per atom on average, and a compound carries its elements' errors in proportion.", "The states at the Fermi level are averaged over about 0.1 eV.", "A label such as Rh1 counts that element's sites, in the structure's order.", "The formation energy is relative to double hcp La, fcc Rh, fcc Au and rhombohedral Sb.", "Our list of phases has no other structure of this formula, so none was compared."], "structure": {"cell": {"a": 4.418, "c": 10.926}, "sites": [["La", "2g", 0, 0.5, 0.2614], ["Rh", "1a", 0, 0, 0], ["Rh", "1b", 0.5, 0.5, 0], ["Rh", "2g", 0, 0.5, 0.6371], ["Au", "1c", 0.5, 0.5, 0.5], ["Sb", "1d", 0, 0, 0.5], ["Sb", "2g", 0, 0.5, 0.8687]], "relaxed_in": "r²SCAN", "before_relaxation": {"source": "a calculated one from the Alexandria database", "space_group": "P-4m2", "cell": {"a": 4.384, "c": 11.243}, "sites": [["La", "2g", 0, 0.5, 0.2637], ["Rh", "1a", 0, 0, 0], ["Rh", "1b", 0.5, 0.5, 0], ["Rh", "2g", 0, 0.5, 0.6433], ["Au", "1c", 0.5, 0.5, 0.5], ["Sb", "1d", 0, 0, 0.5], ["Sb", "2g", 0, 0.5, 0.8692]]}}, "values": {"formation_energy_eV_per_atom": -0.851, "energy_above_hull_meV_per_atom": 12, "cohesive_energy_eV_per_atom": 4.92, "band_gap_eV": 0.0, "states_at_fermi_level_per_eV_per_atom": 0.47, "unenhanced_sommerfeld_coefficient_mJ_per_K2_per_mol_of_atoms": 1.1, "density_g_per_cm3": 9.75, "volume_Å3_per_atom": 21.33, "magnetic_order": "none", "formation_energy_with_spin_orbit_eV_per_atom": -0.85, "band_gap_with_spin_orbit_eV": 0.0, "states_at_fermi_level_with_spin_orbit_per_eV_per_atom": 0.48, "dimensions_of_bonding": 3, "is_polar": false, "nearest_neighbours_Å": {"Rh–Sb": 2.53, "Rh–Au": 2.67, "La–Rh": 3.31}, "neighbours": {"La": "8 Rh (4 at 3.31 and 4 at 3.61 Å), 2 Au at 3.42 Å and 6 Sb (2 at 3.42 and 4 at 3.43 Å)", "Rh1 and Rh2": "4 Sb at 2.63 Å, 4 Rh at 3.12 Å and 4 La at 3.61 Å", "Rh3": "3 Sb (1 at 2.53 and 2 at 2.67 Å), 2 Au at 2.67 Å and 4 La at 3.31 Å", "Au": "4 Rh at 2.67 Å, 4 Sb at 3.12 Å and 4 La at 3.42 Å [distorted cuboctahedron]", "Sb1": "4 Rh at 2.67 Å, 4 Au at 3.12 Å and 4 La at 3.42 Å [distorted cuboctahedron]", "Sb2": "5 Rh (1 at 2.53 and 4 at 2.63 Å) and 4 La at 3.43 Å"}, "lowest_mixture_of_other_formulas": [{"formula": "LaRh3Sb2", "space_group": "C2/m", "share_of_atoms": 0.6, "formation_energy_eV_per_atom": -0.821, "structure_is_from": "Alexandria"}, {"formula": "LaRh2Sb2", "space_group": "P4/nmm", "share_of_atoms": 0.167, "formation_energy_eV_per_atom": -0.944, "structure_is_by_analogy": true}, {"formula": "LaAu3", "space_group": "P2_1/m", "share_of_atoms": 0.133, "formation_energy_eV_per_atom": -0.774, "structure_is_from": "our own calculations"}, {"formula": "LaRhSb", "space_group": "Pnma", "share_of_atoms": 0.1, "formation_energy_eV_per_atom": -1.1, "structure_is_from": "the Materials Project"}], "energy_above_that_mixture_meV_per_atom": 12}, "notes_on_the_results": {"notes": ["No lower state came from starting with parallel or opposed spins."]}, "run_times": {"relaxation_and_ground_state": ["The learned potential PET-MAD, first guess at the structure, which DFT may not use (10 atoms): 13 s on 4 vCPUs (AMD EPYC).", "r²SCAN single point, 8 runs: from 11 s (10 atoms, 144 k-points, light settings) to 64 s (20 atoms, 72 k-points, spin-polarised, light settings) on 4 vCPUs (AMD EPYC), summing to 3.9 min.", "r²SCAN single point, 2 runs (20 atoms, 72 k-points, spin-polarised, light settings): 30 to 34 s each on 16 vCPUs (AMD EPYC).", "r²SCAN relaxation (10 atoms, 196 k-points, 6 steps): 15 s on 16 vCPUs (AMD EPYC).", "r²SCAN single point with band energies (10 atoms, 200 k-points, bands at 121 k-points): 16 s on 16 vCPUs (AMD EPYC).", "r²SCAN single point with density of states (10 atoms, 147 k-points, 1,176-point k-mesh for the density of states): 15 s on 16 vCPUs (AMD EPYC).", "r²SCAN+SOC single point with density of states (10 atoms, 147 k-points, 1,176-point k-mesh for the density of states): 39 s on 16 vCPUs (AMD EPYC).", "Together these used 56 vCPU-minutes."]}}